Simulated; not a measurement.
{"formula": "LaCuAuSi2", "space_group": "I-4m2", "property": "Bader charges", "method": {"name": "r²SCAN, with Bader's analysis of the density", "program": "our DFT code", "known_error": "In our tests on over 100 crystals, our DFT code's and VASP's mean charges of an element differed by 0.01 e in the median, and by about 0.3 e at most, in perchlorates, where our DFT code's match a calculation with all the electrons."}, "notes": ["A Bader charge is not an oxidation state: in a salt it's usually smaller, and in an alloy it also counts how the atoms share the space.", "Our own script averages the atoms' charges, and gives any maximum of the density on a bond between two like atoms of a non-metal or metalloid to those atoms.", "Electrons between the atoms, as in an electride, count as an atom's unless the density has a maximum there.", "The values leave out spin–orbit coupling."], "structure": {"cell": {"a": 4.24, "c": 10.195}, "sites": [["La", "2a", 0, 0, 0], ["Cu", "2c", 0, 0.5, 0.25], ["Au", "2d", 0, 0.5, 0.75], ["Si", "4e", 0, 0, 0.3825]], "relaxed_in": "r²SCAN", "starting_structure": "a calculated one from the Open Quantum Materials Database"}, "values": {"mean_charges_e": {"La": 1.55, "Cu": -0.09, "Au": -1.1, "Si": -0.18}, "mean_basin_volumes_Å3": {"La": 20.8, "Cu": 14.2, "Au": 22.4, "Si": 17.1}}, "ground_state": {"method": "r²SCAN", "program": "our DFT code", "energy_above_hull_meV_per_atom": 0, "magnetic_order": "none"}, "run_times": {"this_property": ["Our DFT code, r²SCAN single point with Bader charges (5 atoms, 972 k-points): 17 s on 4 vCPUs (AMD EPYC)."]}}